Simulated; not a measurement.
{"formula": "Y2FeGa", "space_group": "P4/mmm", "property": "optical response and colour of a metal", "method": {"name": "r²SCAN", "program": "dft", "known_error": "In our tests on 21 metals, its reflectance near 633 nm missed the measured one by 4 percentage points in the median, but by 19 to 28 in copper, TiN and AuAl₂, and in an earlier test by 38 in VN."}, "notes": ["The spectrum is that of independent particles, without local fields or spin–orbit coupling. The free electrons' damping isn't calculated, but taken as 0.1 eV. The transitions between bands are smeared by 0.1 eV, and their lifetimes, which would smooth peaks and dips, are left out.", "A reflectance is a flat surface's at normal incidence, and the colour is that of its mirror reflection in daylight. They and ε are means over polarisations. The film is free-standing and has that mean ε, and the sunlight is AM1.5G. The sphere is far smaller than the wavelength, and a value for a range is a mean over photon energy. The dip is the lowest clear local minimum from 390 to 750 nm, and its place is only rough.", "These are the figures of the magnetic order that is given, and can change much with that order. The plasma energy and colour can be far off if the moments are false.", "The lowest plasmon is taken as the first energy at which ε₁ rises through zero with an ε₂ under 2, or under 5 if that zero is sharp. The strongest peak of energy loss can lie far higher. Over 8 eV ε₁ often grazes zero, so the plasmon can be many eV wide, and another zero could have counted. Its energy hasn't been tested against measurement.", "The remaining notes are on the crystal's structure and ground state.", "r²SCAN puts the magnetic metals Cr, Fe and Co too low in energy beside many of their compounds, so one that has been made can seem unstable, most of all where that element is among its competing phases.", "r²SCAN can give a metal moments that are too large, or that the real one lacks, and can choose the wrong order."], "caution": "The crystal's structure or ground state is in some doubt; see the notes after the results.", "values": {"unscreened_plasma_energy_of_free_electrons_eV": 3.43, "least_unscreened_plasma_energy_over_polarisations_eV": 1.79, "polarisation_of_plasmon_and_onset": "across c", "lowest_plasmon_eV": 13.46, "interband_onset_eV": null, "reflectance_percent": {"450 nm": 50, "550 nm": 50, "633 nm": 49, "650 nm": 47}, "permittivity_at_633_nm": {"ε1": 7.3, "ε2": 19}, "dip_in_reflectance": {"wavelength_nm": 740, "reflectance_percent": 45}, "interband_ε2": {"0.5 eV": 39, "0.75 eV": 33, "1 eV": 25, "1.25 eV": 20, "1.5 eV": 15, "2 eV": 19, "3 eV": 15, "5 eV": 6.6}, "colour_CIELAB": {"L*": 76, "a*": -1, "b*": 0, "C*": 1}, "sunlight_absorbed_by_an_opaque_piece_percent": 47, "daylight_through_a_10_nm_film_percent": 23, "width_of_hyperbolic_range_eV": 0.0, "absorption_of_a_small_sphere_in_water_um2_per_um3": {"400 to 700 nm": 14, "700 to 1350 nm": 6.9}, "mean_interband_ε2_from_800_to_2500_nm": 26}, "structure": {"cell": {"a": 3.493, "c": 7.239}, "sites": [["Y", "2g", 0, 0, 0.2431], ["Fe", "1c", 0.5, 0.5, 0], ["Ga", "1d", 0.5, 0.5, 0.5]], "relaxed_in": "r²SCAN", "starting_structure": "a calculated one from the Alexandria database"}, "ground_state": {"method": "r²SCAN", "program": "dft", "energy_above_hull_meV_per_atom": 190, "magnetic_order": "antiferromagnetic", "kind_of_order_is_decided_in_this_method": false}, "notes_on_the_results": {"notes": ["The free electrons' plasma energy is 3.43 eV (4.0 across c and 1.8 along c). The plasmon is given for light polarised across c, where the crystal conducts best. That polarisation's ε₁ first rises through zero at 1.39 eV, but with an ε₂ of 16 that is too damped to count as a plasmon. The lowest zero that is sharp, or has little loss, is the plasmon at 13.46 eV.", "Up to 8 eV, the mean ε₂ of the transitions between bands has a local peak of 19 at 2.1 eV. For light polarised across c, the ε₂ of the transitions between bands is already over 1 at 0.3 eV, the lowest energy that is looked at, so no onset is given. A clear window, in which it stays under 1 just above the plasmon, is looked for only where the plasmon lies under 5 eV.", "The absorption of a small sphere of it in water has no strong, clear peak between 0.5 and 5 eV, but rises to 79 μm² per μm³ by 5 eV. The sphere's plasmon needs ε₁ near −3.5 and a small ε₂.", "From 0.3 eV, the lowest energy that is looked at, to 1.39 eV, ε₁ is negative for one polarisation and positive for another, and that is the widest of several such stretches. But to count as hyperbolic it has to be larger in size than ε₂ in both, and no such range is 0.05 eV wide. Within that stretch it comes nearest at 0.45 eV, where ε is −58 + 57i across c and 34 + 40i along c.", "The remaining notes are on the crystal's structure and ground state.", "The magnetic order is undecided, since the lowest states are too close to rank with confidence."]}, "run_times": {"this_property": ["r²SCAN single point with independent-particle optics (8 atoms, 1,176 k-points, 588-point k-mesh for the optics, 134 bands, k·p interpolation between the k-points, spin-polarised): 93 s on 16 vCPUs (Intel Xeon)."]}}